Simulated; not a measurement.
{"formula": "CsRbSn2Bi2", "space_group": "P3m1", "property": "band gap", "method": {"name": "HSE06, without phonons or spin–orbit coupling, but for the values that name the coupling", "program": "dft", "known_error": "In our tests on 27 semiconductors to which it gave under 1 eV, HSE06 missed the measured gap by 0.2 eV on average."}, "notes": ["HSE06's band edges were sought on its k-mesh, at points where the ground state's bands lie at or near their edges, and where its own levels pointed to a narrower gap. So a place that symmetry doesn't fix is usually taken from those bands, and is only rough.", "The change that spin–orbit coupling makes to the gap is from HSE06 made self-consistent with it.", "In our tests on 16 gaps under 4 eV, HSE06 with the coupling was 0.2 eV narrower than measured on average, and it can be 1 eV narrower in an ionic crystal.", "Coordinates of k are in the reciprocal axes of the conventional cell.", "The remaining notes are on the crystal's structure and ground state.", "The ground state's two gaps alone don't show whether spin–orbit coupling has inverted the bands."], "caution": "Some of these results are doubtful; see the notes after them.", "structure": {"cell": {"a": 4.553, "c": 13.837}, "sites": [["Cs", "1a", 0, 0, 0], ["Rb", "1b", "1/3", "2/3", 0.4998], ["Sn", "1c", "2/3", "1/3", 0.3062], ["Sn", "1c", "2/3", "1/3", 0.7926], ["Bi", "1a", 0, 0, 0.6884], ["Bi", "1b", "1/3", "2/3", 0.2019]], "relaxed_in": "r²SCAN+rVV10", "starting_structure": "a calculated one from the Open Quantum Materials Database"}, "values": {"band_gap_eV": 0.2, "gap_type": "indirect", "valence_top_at": "near k = (0.05, 0.02, 0)", "conduction_bottom_at": "Γ", "least_direct_gap_eV": 0.3, "least_direct_gap_at": "near k = (0.04, 0, 0)", "band_gap_with_spin_orbit_eV": 0.14, "least_direct_gap_with_spin_orbit_eV": 0.2}, "ground_state": {"method": "r²SCAN+rVV10", "program": "dft", "energy_above_hull_meV_per_atom": 6, "band_gap_eV": 0.17, "band_gap_with_spin_orbit_eV": 0.14, "magnetic_order": "none"}, "notes_on_the_results": {"notes": ["At their nearest, the two edges' k-points lie 0.09 Å⁻¹ apart.", "In so narrow a gap the coupling may have inverted the bands, which this calculation doesn't check."]}, "run_times": {"this_property": ["HSE06 single point with band energies, 10 runs (6 atoms): from 17 s (72 k-points, bands at 3 k-points) to 1.7 min (54 k-points, bands at 21 k-points) on 16 vCPUs, summing to 6.2 min.", "HSE06+SOC single point with band energies, 4 runs (6 atoms, 54 k-points): from 4.4 min (bands at 4 k-points) to 8.0 min (bands at 21 k-points) on 16 vCPUs, summing to 25 min.", "Together these used 8.4 vCPU-hours."]}}